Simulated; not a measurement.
{"material": "P4/nmm LaOCl(001) on Fm-3m TaN(100)", "what": "A dielectric film's permittivity, and the inverse capacitance of its ideal interface, calculated in r²SCAN+rVV10", "check_against_measurements": "The interface capacitance from this method failed its check against measurements, so it is only an ideal, abrupt interface's and shouldn't be taken for a real device's. On six measured capacitors it did worse than guessing, being about 60 m²/F too low for two of amorphous Al₂O₃, for which sapphire stood in, and from 7 too low to 9 too high for the others. The permittivities were far better than guessing, but also missed the bars that were set beforehand: the static one through a few crystals with soft modes, and the electronic one narrowly.", "cell": {"method": "Both lattices are from r²SCAN+rVV10 in VASP, and the electrode is strained to fit the film. This is the pair's smallest fit, whose faces needn't be those that would grow. The learned potential PET-MAD, with D3's dispersion, relaxed 32 placings and chose the endings and how the two lie. r²SCAN+rVV10 in our DFT code then relaxed the stack to 0.01 eV/Å, within any symmetry that it nearly had, and with the electrode's last 3 Å held where that potential left it. The DFT runs have no spin. It wasn't searched for unstable modes, and nothing tests whether the two would react.", "film": {"bulk_lattice_lengths_A": [4.099, 4.099, 6.889], "atoms": 150, "thickness_between_outer_atoms_A": 32.8, "plane_at_the_interface_before_relaxing": "5 Cl"}, "electrode": {"bulk_lattice_lengths_A": [4.389, 4.389, 4.389], "atoms": 80, "thickness_between_outer_atoms_A": 8.9, "plane_at_the_interface_before_relaxing": "8 Ta and 8 N", "strain_in_the_plane": "+4.4% and +4.4%"}, "shortest_distance_across": "2.61 Å, from the electrode's Ta to the film's Cl"}, "with_frozen_ions": {"method": "r²SCAN+rVV10, with electrons and then holes drawn in by a charged sheet over the film. The ions are frozen.", "program": "our DFT code", "no_value": "The gate changed the filling of the film's own levels by more than our limit, which is 2% of the added carriers, with both electrons and holes. That says nothing of a real stack's leakage, since this functional's gaps are too narrow and the levels may belong to the film's cut faces."}, "bulk_crystal": {"method": "The dielectric response of the film's bulk crystal in r²SCAN+rVV10, along the film's normal, at 0 K and in a fixed cell", "program": "our DFT code", "known_error": "Against measurements, the electronic value was 5% too high on average (41 crystals). The static one was a median of 5% off (43), but up to 60% too high where a mode is soft, and over three times too high in rutile.", "pressure_at_this_lattice_GPa": 0.2, "static_permittivity": 10.5, "electronic_permittivity": 3.95}, "structure": {"about": "As relaxed above. The first 150 atoms are the film's.", "cell_in_the_plane_A": [[4.099, 8.198], [-8.198, 4.099]], "symbols": "Cl La O O La Cl Cl La O O La Cl Cl La O O La Cl Cl La O O La Cl Cl La O O La Cl Cl La O O La Cl Cl La O O La Cl Cl La O O La Cl Cl La O O La Cl Cl La O O La Cl Cl La O O La Cl Cl La O O La Cl Cl La O O La Cl Cl La O O La Cl Cl La O O La Cl Cl La O O La Cl Cl La O O La Cl Cl La O O La Cl Cl La O O La Cl Cl La O O La Cl Cl La O O La Cl Cl La O O La Cl Cl La O O La Cl Cl La O O La Cl Cl La O O La Cl Ta N Ta N Ta N Ta N Ta N Ta N Ta N Ta N Ta N Ta N Ta N Ta N Ta N Ta N Ta N Ta N Ta N Ta N Ta N Ta N Ta N Ta N Ta N Ta N Ta N Ta N Ta N Ta N Ta N Ta N Ta N Ta N Ta N Ta N Ta N Ta N Ta N Ta N Ta N Ta N", "positions_A": "-2.36 3.94 50.14; -4.41 5.99 48.74; -4.41 3.94 47.53; -2.36 5.99 47.53; -2.36 3.94 46.32; -4.41 5.99 44.98; -2.36 3.94 43.17; -4.41 5.99 41.84; -4.41 3.94 40.63; -2.36 5.99 40.63; -2.36 3.94 39.41; -4.41 5.99 38.08; -2.37 3.94 36.27; -4.42 5.98 34.94; -4.42 3.93 33.73; -2.37 5.98 33.73; -2.37 3.93 32.51; -4.42 5.98 31.18; -2.37 3.93 29.37; -4.43 5.98 28.04; -4.43 3.93 26.82; -2.38 5.98 26.82; -2.38 3.93 25.61; -4.43 5.97 24.28; -2.39 3.92 22.48; -4.45 5.95 21.16; -4.45 3.92 19.92; -2.40 5.98 19.95; -2.37 3.93 18.72; -4.43 5.87 17.32; -2.36 8.04 50.14; -4.41 10.09 48.74; -4.41 8.04 47.53; -2.36 10.09 47.53; -2.36 8.04 46.32; -4.41 10.09 44.98; -2.36 8.04 43.17; -4.41 10.09 41.84; -4.41 8.04 40.63; -2.36 10.09 40.63; -2.36 8.04 39.41; -4.41 10.09 38.08; -2.37 8.04 36.27; -4.42 10.08 34.94; -4.42 8.03 33.73; -2.37 10.08 33.73; -2.37 8.03 32.51; -4.42 10.08 31.18; -2.37 8.03 29.37; -4.43 10.08 28.04; -4.43 8.03 26.82; -2.38 10.08 26.82; -2.38 8.03 25.61; -4.43 10.07 24.27; -2.38 8.04 22.47; -4.44 10.07 21.11; -4.44 7.98 19.97; -2.38 10.07 19.89; -2.41 8.00 18.73; -4.52 9.83 17.47; -6.46 3.94 50.14; -0.31 1.89 48.74; -8.51 3.94 47.53; -6.46 5.99 47.53; -6.46 3.94 46.32; -0.31 1.89 44.98; -6.46 3.94 43.17; -0.31 1.89 41.84; -0.31 -0.16 40.63; -6.46 5.99 40.63; -6.46 3.94 39.41; -0.31 1.89 38.08; -6.46 3.94 36.27; -0.32 1.88 34.94; -0.32 -0.16 33.73; -6.47 5.98 33.73; -6.47 3.93 32.51; -0.32 1.88 31.18; -6.47 3.93 29.37; -0.33 1.88 28.04; -0.33 -0.17 26.82; -6.48 5.98 26.82; -6.48 3.93 25.61; -0.33 1.87 24.28; -6.50 3.91 22.46; -0.34 1.86 21.13; -0.33 -0.17 19.86; -6.49 5.96 19.90; -6.49 3.91 18.68; -0.32 2.19 17.33; 1.74 3.94 50.14; -0.31 5.99 48.74; -0.31 3.94 47.53; 1.74 5.99 47.53; -6.46 8.04 46.32; -0.31 5.99 44.98; 1.74 3.94 43.17; -0.31 5.99 41.84; -0.31 3.94 40.63; 1.74 5.99 40.63; 1.74 3.94 39.41; -0.31 5.99 38.08; 1.73 3.94 36.27; -0.32 5.98 34.94; -0.32 3.93 33.73; 1.73 5.98 33.73; 1.73 3.93 32.51; -0.32 5.98 31.18; 1.72 3.93 29.37; -0.33 5.98 28.04; -0.33 3.93 26.82; 1.72 5.98 26.82; 1.72 3.93 25.61; -0.33 5.98 24.28; 1.71 3.92 22.47; -0.34 5.98 21.16; -0.34 3.94 19.96; 1.69 5.98 19.93; 1.70 3.92 18.74; -0.54 6.03 17.31; 1.74 8.04 50.14; -4.41 1.89 48.74; -0.31 8.04 47.53; -2.36 1.89 47.53; 1.74 8.04 46.32; -4.41 1.89 44.98; 1.74 8.04 43.17; -4.41 1.89 41.84; -0.31 8.04 40.63; -2.36 1.89 40.63; 1.74 8.04 39.41; -4.41 1.89 38.08; 1.73 8.04 36.27; -4.42 1.88 34.94; -0.32 8.03 33.73; -2.37 1.88 33.73; 1.73 8.03 32.51; -4.42 1.88 31.18; 1.72 8.03 29.37; -4.43 1.88 28.04; -0.33 8.03 26.82; -2.38 1.88 26.83; 1.72 8.03 25.61; -4.43 1.88 24.28; 1.73 8.02 22.46; -4.43 1.87 21.12; -0.34 8.02 19.91; -2.36 1.87 19.93; 1.71 8.01 18.68; -4.21 1.92 17.37; -2.12 9.23 6.28; -0.08 8.24 6.00; -0.16 8.45 8.23; -2.21 9.50 8.31; -2.39 9.35 10.43; -0.28 8.40 10.43; -0.03 8.48 12.60; -1.96 9.48 12.52; -2.02 9.28 14.53; -0.19 8.27 14.91; -4.17 5.13 6.28; -2.13 4.14 6.00; -2.21 4.35 8.23; -4.26 5.40 8.31; -4.44 5.28 10.50; -2.43 4.32 10.42; -1.98 4.42 12.60; -4.07 5.47 12.70; -4.48 6.08 14.72; -1.84 4.21 14.81; -1.09 6.16 6.28; 0.94 5.17 6.00; 0.87 5.38 8.23; -1.19 6.43 8.31; -1.13 6.13 10.44; 1.03 5.51 10.40; 0.76 5.38 12.54; -1.25 6.58 12.52; -0.97 6.15 14.57; 1.07 5.35 14.75; 1.98 7.18 6.28; -4.18 10.29 6.00; -4.25 10.50 8.23; 1.89 7.45 8.31; 1.88 7.63 10.42; -4.29 10.71 10.36; -4.09 10.32 12.48; 2.09 7.26 12.51; 1.71 7.58 14.54; -4.04 10.41 14.67; -3.14 2.06 6.28; -1.11 1.07 6.00; -1.18 1.28 8.23; -3.24 2.33 8.31; -3.10 2.08 10.46; -0.94 1.38 10.38; -1.33 1.24 12.50; -3.28 2.53 12.56; -3.39 2.09 14.59; -1.32 1.11 14.76; -0.07 3.08 6.28; -6.23 6.19 6.00; -6.30 6.40 8.23; -0.16 3.35 8.31; -0.20 3.52 10.46; -6.35 6.64 10.41; -6.25 6.17 12.59; -0.05 3.20 12.59; -0.31 2.81 14.60; -6.60 6.05 14.81; -5.19 8.20 6.28; -3.16 7.21 6.00; -3.23 7.43 8.23; -5.29 8.48 8.31; -5.06 8.49 10.43; -3.18 7.23 10.43; -3.26 7.55 12.59; -5.47 8.48 12.49; -5.23 8.74 14.50; -2.93 7.41 14.84; -7.24 4.11 6.28; -5.21 3.12 6.00; -5.28 3.33 8.23; -7.34 4.38 8.31; -7.11 4.42 10.42; -5.25 3.14 10.41; -5.25 3.50 12.54; -7.56 4.34 12.52; -7.01 3.97 14.53; -5.21 3.15 14.79"}, "run_times": ["structure search with the learned potential PET-MAD and D3 (230 atoms): 450 s on 16 vCPUs (AMD EPYC).", "r²SCAN+rVV10 relaxation of the stack in our DFT code (230 atoms): 2,137 s on 32 vCPUs (AMD EPYC).", "r²SCAN+rVV10 gating of the stack with frozen ions in our DFT code, 2 runs (230 atoms): 821 to 857 s each on 60 vCPUs (AMD EPYC).", "r²SCAN+rVV10 dielectric response of the bulk crystal in our DFT code (6 atoms): 34 s on 16 vCPUs (AMD EPYC)."]}